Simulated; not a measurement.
{"formula": "DyTc2", "space_group": "P6_3/mmc", "property": "plasma frequency and Fermi velocity", "method": {"name": "r²SCAN", "program": "Our DFT code and BoltzTraP2 26.3.1", "known_error": "In our tests on 28 metals, its plasma frequencies missed the measured ones by 13% in the median and were mostly too high, most of all in the magnets Fe and FeSn, at 1.7 and 2.6 times the measured."}, "notes": ["BoltzTraP2 interpolated the bands from 488 irreducible k-points. The sums over the Fermi surface are at 300 K, without spin–orbit coupling. The plasma frequency is Drude's, unscreened. All electrons are taken to have one mean free path λ, which isn't calculated. Correlations that make electrons heavier are left out.", "The remaining notes are on the crystal's structure and ground state.", "Dy is calculated as trivalent, with its 4f electrons held in the core, so their moment and levels are left out. Its PAW file is pslibrary's, regenerated with an added f projector that was set by agreement with VASP."], "structure": {"cell": {"a": 5.349, "c": 8.81}, "sites": [["Dy", "4f", "1/3", "2/3", 0.0625], ["Tc", "2a", 0, 0, 0], ["Tc", "6h", 0.8288, 0.6576, 0.25]], "relaxed_in": "r²SCAN", "starting_structure": "a calculated one from the Materials Project"}, "values": {"plasma_frequency_eV": 3.86, "rms_fermi_velocity_1e5_m_per_s": 2.93, "resistivity_times_mean_free_path_1e-16_ohm_m2": 11.7, "lowest_plasma_frequency_eV": 3.46, "highest_plasma_frequency_eV": 4.04, "resistivity_times_mean_free_path_along_best_axis_1e-16_ohm_m2": 10.8, "resistivity_times_mean_free_path_along_worst_axis_1e-16_ohm_m2": 13.9}, "ground_state": {"method": "r²SCAN", "program": "our DFT code", "energy_above_hull_meV_per_atom": 0, "magnetic_order_without_4f_moments": "none"}, "notes_on_the_results": {"notes": ["The plasma frequency is 4.04 eV in the ab plane and 3.46 along c, with a root mean square of 3.86. On their own k-mesh, these sums have 1.21 states per eV and atom at the Fermi level.", "The resistivity times λ is 10.8 × 10⁻¹⁶ Ω m² in the ab plane and 13.9 along c, with a harmonic mean of 11.7."]}, "run_times": {"this_property": ["Our DFT code, r²SCAN single point with band energies (12 atoms, 320 k-points, bands at 48 k-points): 23 s on 4 vCPUs (AMD EPYC).", "Our DFT code, r²SCAN single point with band energies, 6 runs (12 atoms, 320 k-points): from 9 s (bands at 95 k-points) to 25 s (bands at 320 k-points) on 16 vCPUs (AMD EPYC), summing to 1.9 min.", "BoltzTraP2, band interpolation and Boltzmann transport, 4 runs (12 atoms, 14 bands): from 8 s (48 irreducible k-points) to 9 s (488 irreducible k-points) on 4 vCPUs (Intel Xeon), summing to 33 s.", "Together these used 34 vCPU-minutes."]}}